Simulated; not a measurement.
{"material": "amorphous Sc₂O₃ on monolayer MoS₂", "family": "amorphous insulators on monolayer channels", "design": {"channel": "MoS2", "host": "Sc", "guest": null, "share": 0.2, "nitrogen": 0}, "what": "one periodic stack of partly crystallised Sc₂O₃ and monolayer MoS₂, with two interfaces", "formula": "Mo12Sc46H8O73S24", "method": "A stack is periodic, with one perfect trigonal prismatic sheet of 12 formula units between the two faces of a film of the insulator. The film was melted and quenched alone by the learned potential PET-MAD, with every mass set to 25 u, and four hydrogens on each face, which extra anions balance (two H₂O in an oxide). Restraints kept it within 21 Å, the anions apart, and each hydrogen on an anion near its face. That potential, with D3's dispersion, laid the sheet on the film and set the stack's height. Then r²SCAN+rVV10 relaxed its atoms for up to about eight steps at Γ, and r²SCAN at one other k-point lined up the sheet and the film's middle by the potentials at their atoms. The insulator's edges are medians over 6 cells of the glass alone, which PET-MAD quenched and r²SCAN relaxed. They are from PBE0 with 1/ε∞ of exact exchange, in one snapshot of PET-MAD's zero-point and 300 K vibrations. The sheet is cut from the 2H crystal, as r²SCAN+rVV10 relaxes that. Its edges are the free sheet's in HSE06, each moved as spin–orbit coupling moves r²SCAN's. The code is our DFT code, but for the crystal, the spin–orbit shifts and the glass's ε∞, which are VASP's.", "check_against_measurements": {"summary": "This method failed its check, against 20 barriers for holes by photoemission on MoS₂ and WS₂ of one or more layers. A change of insulator was 1.31 eV off (root mean square), where 0.5 was allowed and predicting no change gives 1.28. The values were 1.0 eV off, and the worst, one each of TiO₂ and ZnO, 2.5 eV. Three changes of channel on silica were 0.95 eV off, against 0.57. Six conduction edges by internal photoemission were from 0.4 eV too low to 1.4 eV too high. These figures are from before hydrogen was tethered to the anions in the melt. The channel's gap, which the barrier for electrons subtracts, is unchecked, as are the density, the permittivity and the bonds.", "properties": {}}, "caveats": ["The barriers rest on the dipoles of the film's faces, which the potential and the assumed amount of hydrogen set, and the standard errors leave that out. The potential feels no long-range field, and nothing keeps a film unpolarised. So a stack's barriers are for the film's middle, between faces whose own can differ by 2 eV. An insulator that is grown on a sheet may meet it quite differently, and its screening of the sheet's gap isn't included.", "A stack has a gap if r²SCAN gives it over 0.3 eV at its one k-point. The others are averaged in, and the mean is unsound if they are the majority.", "By our own rule, a cell is partly crystallised if its cations' strongest Bragg peak is over half a perfect crystal's. Glassy ones have 0.15 to 0.4 of it, and some lie between.", "The hybrid's gaps of these glasses can miss those of real films by about 2 eV either way. Silica's is 9.9 eV against a measured 8.9 (Afanas'ev and Stesmans, 2000).", "The quick quench leaves defects in some films, such as molecules of water, or silicon with under four anions."], "this_stack": {"electron_barrier_ev": 2.504, "hole_barrier_ev": 1.184, "r2scan_gap_at_one_k_point_ev": 1.971}, "mean_of_all_stacks": {"electron_barrier_ev": 2.742, "hole_barrier_ev": 0.947, "percent_with_a_gap": 100.0}, "partly_crystallised": true, "strongest_bragg_peak_of_the_cations": 0.577, "closest_pair_across_without_hydrogen": {"atoms": "S–O", "angstrom": 2.86}, "hydrogens_on_no_anion": 0, "oxygens_with_two_or_more_hydrogens": 0, "quench_ps": 13.8, "structure_from_learned_potential": {"lattice_angstrom": [[11.0, 0.0, 0.0], [-5.5, 9.526, 0.0], [0.0, 0.0, 22.376]], "sites_fractional": [["Mo", 0.1841, 0.6968, 0.063], ["S", 0.8529, 0.3646, 0.9934], ["S", 0.8516, 0.361, 0.1329], ["Mo", 0.3516, 0.0295, 0.0617], ["S", 0.0176, 0.6946, 0.9932], ["S", 0.0192, 0.6988, 0.1327], ["Mo", 0.1851, 0.1969, 0.0615], ["S", 0.8498, 0.861, 0.9922], ["S", 0.853, 0.8643, 0.1317], ["Mo", 0.35, 0.5303, 0.0644], ["S", 0.019, 0.1983, 0.9922], ["S", 0.0205, 0.1972, 0.1304], ["Mo", 0.517, 0.864, 0.0629], ["S", 0.1855, 0.5307, 0.9937], ["S", 0.183, 0.5302, 0.133], ["Mo", 0.519, 0.3637, 0.0631], ["S", 0.1845, 0.029, 0.9918], ["S", 0.1843, 0.0296, 0.1307], ["Mo", 0.6862, 0.6967, 0.0633], ["S", 0.3529, 0.3674, 0.9947], ["S", 0.3507, 0.3619, 0.1327], ["Mo", 0.8522, 0.0294, 0.0612], ["S", 0.5166, 0.6974, 0.9956], ["S", 0.5191, 0.6985, 0.133], ["Mo", 0.6855, 0.1974, 0.0623], ["S", 0.3508, 0.862, 0.9929], ["S", 0.3515, 0.865, 0.1322], ["Mo", 0.8541, 0.5299, 0.0641], ["S", 0.5192, 0.198, 0.9928], ["S", 0.5175, 0.1965, 0.1315], ["Mo", 0.0171, 0.8615, 0.0617], ["S", 0.6891, 0.5292, 0.9952], ["S", 0.6856, 0.5298, 0.1331], ["Mo", 0.0186, 0.3638, 0.0626], ["S", 0.6838, 0.0296, 0.9925], ["S", 0.6847, 0.0302, 0.1304], ["Sc", 0.3323, 0.9569, 0.751], ["Sc", 0.6717, 0.6545, 0.6987], ["Sc", 0.26, 0.5467, 0.5363], ["O", 0.4513, 0.2425, 0.3127], ["Sc", 0.1539, 0.6947, 0.6652], ["O", 0.5305, 0.8629, 0.5253], ["O", 0.887, 0.7553, 0.8519], ["Sc", 0.5247, 0.3895, 0.6026], ["Sc", 0.0383, 0.7343, 0.8126], ["O", 0.8697, 0.0719, 0.4639], ["O", 0.6353, 0.4659, 0.518], ["Sc", 0.7872, 0.592, 0.4492], ["O", 0.942, 0.1551, 0.6101], ["O", 0.2046, 0.1272, 0.6416], ["O", 0.4197, 0.5724, 0.4681], ["O", 0.3657, 0.6248, 0.8037], ["O", 0.9585, 0.2748, 0.7871], ["Sc", 0.7736, 0.4422, 0.7024], ["Sc", 0.3479, 0.3446, 0.3309], ["O", 0.3546, 0.3258, 0.5478], ["Sc", 0.8929, 0.686, 0.6002], ["O", 0.4613, 0.4734, 0.673], ["O", 0.4451, 0.6334, 0.5911], ["O", 0.0394, 0.0534, 0.848], ["O", 0.559, 0.2988, 0.6861], ["Sc", 0.3899, 0.4681, 0.8372], ["O", 0.7517, 0.3638, 0.8015], ["O", 0.2553, 0.7007, 0.4645], ["O", 0.7255, 0.7435, 0.453], ["O", 0.0494, 0.9939, 0.4014], ["Sc", 0.71, 0.5736, 0.8248], ["Sc", 0.7377, 0.0542, 0.5374], ["Sc", 0.6227, 0.3167, 0.3679], ["Sc", 0.9243, 0.9204, 0.485], ["Sc", 0.3059, 0.5213, 0.6787], ["O", 0.5695, 0.0851, 0.2397], ["Sc", 0.958, 0.5008, 0.3581], ["O", 0.6646, 0.7231, 0.7853], ["O", 0.3621, 0.257, 0.8759], ["O", 0.2361, 0.8942, 0.8364], ["O", 0.2378, 0.8827, 0.272], ["Sc", 0.9636, 0.3589, 0.6271], ["O", 0.1631, 0.6428, 0.3279], ["O", 0.3687, 0.98, 0.6561], ["Sc", 0.2568, 0.0785, 0.4433], ["Sc", 0.4659, 0.8206, 0.621], ["O", 0.9924, 0.8824, 0.2836], ["O", 0.1065, 0.3204, 0.4975], ["O", 0.0239, 0.5589, 0.8301], ["O", 0.1766, 0.4127, 0.6102], ["Sc", 0.4298, 0.0478, 0.3004], ["O", 0.0737, 0.4274, 0.4012], ["Sc", 0.8101, 0.9661, 0.649], ["O", 0.6503, 0.0142, 0.6216], ["Sc", 0.1318, 0.4845, 0.7944], ["Sc", 0.5341, 0.8098, 0.7668], ["Sc", 0.2875, 0.6118, 0.3907], ["Sc", 0.9236, 0.9998, 0.3105], ["O", 0.0498, 0.5253, 0.5355], ["O", 0.1224, 0.8115, 0.7293], ["Sc", 0.7474, 0.1803, 0.2807], ["O", 0.7334, 0.8713, 0.3449], ["O", 0.1209, 0.0541, 0.5194], ["O", 0.3575, 0.7425, 0.7007], ["Sc", 0.0778, 0.1934, 0.782], ["O", 0.7939, 0.3762, 0.309], ["Sc", 0.708, 0.0174, 0.3965], ["O", 0.8082, 0.2726, 0.5504], ["O", 0.8809, 0.1572, 0.3541], ["Sc", 0.6346, 0.2633, 0.504], ["O", 0.1358, 0.2277, 0.3109], ["O", 0.4799, 0.2298, 0.4448], ["O", 0.2614, 0.7149, 0.5878], ["Sc", 0.0906, 0.8489, 0.3454], ["Sc", 0.8437, 0.9038, 0.8139], ["O", 0.8608, 0.0893, 0.2439], ["Sc", 0.1407, 0.2214, 0.5711], ["O", 0.5416, 0.0368, 0.7489], ["O", 0.6188, 0.8057, 0.6846], ["Sc", 0.4477, 0.3997, 0.4681], ["O", 0.7979, 0.4011, 0.4358], ["Sc", 0.5771, 0.1329, 0.6578], ["O", 0.5112, 0.1943, 0.5782], ["O", 0.1054, 0.8343, 0.6096], ["O", 0.2606, 0.098, 0.7633], ["Sc", 0.7511, 0.1756, 0.7771], ["O", 0.78, 0.8849, 0.5584], ["O", 0.1771, 0.3629, 0.8585], ["Sc", 0.2891, 0.0404, 0.5863], ["Sc", 0.0588, 0.2215, 0.411], ["O", 0.2932, 0.9513, 0.5068], ["O", 0.2497, 0.3634, 0.7492], ["Sc", 0.5868, 0.7211, 0.523], ["O", 0.8712, 0.8169, 0.6572], ["O", 0.8175, 0.614, 0.7476], ["O", 0.7095, 0.5442, 0.6351], ["O", 0.9389, 0.7277, 0.5108], ["O", 0.6033, 0.4944, 0.3912], ["O", 0.9433, 0.5464, 0.6418], ["O", 0.9483, 0.0139, 0.7328], ["O", 0.6096, 0.115, 0.3531], ["O", 0.522, 0.433, 0.7875], ["O", 0.2963, 0.9598, 0.3859], ["O", 0.9438, 0.6657, 0.3854], ["O", 0.7127, 0.9807, 0.81], ["Sc", 0.0742, 0.9495, 0.6869], ["O", 0.2731, 0.2732, 0.4125], ["Sc", 0.3955, 0.301, 0.7279], ["O", 0.3975, 0.5444, 0.3392], ["Sc", 0.4232, 0.9069, 0.4548], ["O", 0.7907, 0.2635, 0.689], ["Sc", 0.9532, 0.3715, 0.4837], ["Sc", 0.2182, 0.059, 0.8575], ["O", 0.4915, 0.8109, 0.3957], ["O", 0.5649, 0.5619, 0.8892], ["O", 0.628, 0.0863, 0.4694], ["O", 0.1137, 0.5049, 0.705], ["Sc", 0.1405, 0.7417, 0.524], ["Sc", 0.5906, 0.6896, 0.3787], ["H", 0.8327, 0.0437, 0.2057], ["H", 0.2022, 0.7127, 0.2959], ["H", 0.1915, 0.8809, 0.2353], ["H", 0.0967, 0.2635, 0.2818], ["H", 0.4567, 0.2813, 0.8856], ["H", 0.1269, 0.3289, 0.8956], ["H", 0.5859, 0.6378, 0.9163], ["H", 0.8492, 0.4211, 0.8163]]}, "structure_after_r2scan": {"lattice_angstrom": [[11.0, 0.0, 0.0], [-5.5, 9.526, 0.0], [0.0, 0.0, 22.376]], "sites_fractional": [["Mo", 0.2222, 0.7402, 0.0601], ["S", 0.8894, 0.4073, 0.9903], ["S", 0.8881, 0.4046, 0.1303], ["Mo", 0.389, 0.0727, 0.0593], ["S", 0.0549, 0.738, 0.99], ["S", 0.0562, 0.741, 0.1301], ["Mo", 0.2207, 0.2386, 0.0601], ["S", 0.8869, 0.9058, 0.9896], ["S", 0.8887, 0.9057, 0.1293], ["Mo", 0.3871, 0.572, 0.0606], ["S", 0.0541, 0.2394, 0.9904], ["S", 0.0548, 0.2392, 0.1297], ["Mo", 0.5541, 0.9068, 0.0596], ["S", 0.2217, 0.5734, 0.9905], ["S", 0.2212, 0.5732, 0.1304], ["Mo", 0.5549, 0.406, 0.0603], ["S", 0.2216, 0.0725, 0.9891], ["S", 0.2214, 0.0713, 0.1291], ["Mo", 0.7222, 0.7392, 0.0602], ["S", 0.3861, 0.4043, 0.9916], ["S", 0.3874, 0.4049, 0.1305], ["Mo", 0.8874, 0.0725, 0.0595], ["S", 0.5543, 0.7395, 0.9912], ["S", 0.5551, 0.7403, 0.1298], ["Mo", 0.7214, 0.2402, 0.0594], ["S", 0.3879, 0.9056, 0.9894], ["S", 0.3889, 0.9071, 0.1297], ["Mo", 0.8897, 0.5728, 0.0611], ["S", 0.5553, 0.2409, 0.9895], ["S", 0.5546, 0.2389, 0.1296], ["Mo", 0.0543, 0.9052, 0.0591], ["S", 0.7255, 0.5723, 0.9917], ["S", 0.7217, 0.5727, 0.1306], ["Mo", 0.0552, 0.4063, 0.0601], ["S", 0.7212, 0.0735, 0.9893], ["S", 0.7194, 0.0732, 0.1282], ["Sc", 0.3295, 0.9364, 0.7472], ["Sc", 0.6852, 0.6618, 0.7111], ["Sc", 0.247, 0.5357, 0.5373], ["O", 0.4302, 0.2187, 0.3137], ["Sc", 0.1431, 0.6789, 0.6678], ["O", 0.5164, 0.8314, 0.5292], ["O", 0.8984, 0.7747, 0.8576], ["Sc", 0.5182, 0.3689, 0.6056], ["Sc", 0.0351, 0.7321, 0.814], ["O", 0.8497, 0.0441, 0.4649], ["O", 0.6177, 0.4526, 0.5203], ["Sc", 0.767, 0.5704, 0.45], ["O", 0.9145, 0.134, 0.6038], ["O", 0.1455, 0.0886, 0.6328], ["O", 0.4028, 0.5461, 0.4764], ["O", 0.3765, 0.6493, 0.8048], ["O", 0.9701, 0.2741, 0.789], ["Sc", 0.7706, 0.4376, 0.7098], ["Sc", 0.3315, 0.3259, 0.3337], ["O", 0.3334, 0.2647, 0.547], ["Sc", 0.8742, 0.671, 0.603], ["O", 0.386, 0.3712, 0.6629], ["O", 0.4315, 0.6031, 0.6002], ["O", 0.0533, 0.0845, 0.8475], ["O", 0.5658, 0.2933, 0.693], ["Sc", 0.3972, 0.4911, 0.8289], ["O", 0.7503, 0.3554, 0.8034], ["O", 0.2361, 0.6765, 0.4685], ["O", 0.704, 0.7194, 0.4542], ["O", 0.0274, 0.9704, 0.3975], ["Sc", 0.7207, 0.6012, 0.8317], ["Sc", 0.7262, 0.0327, 0.5395], ["Sc", 0.6015, 0.2936, 0.3679], ["Sc", 0.9045, 0.8941, 0.4832], ["Sc", 0.2903, 0.4797, 0.6725], ["O", 0.5544, 0.0679, 0.2399], ["Sc", 0.935, 0.4813, 0.3563], ["O", 0.6815, 0.7481, 0.795], ["O", 0.3943, 0.267, 0.8439], ["O", 0.2347, 0.9008, 0.835], ["O", 0.2226, 0.8665, 0.2694], ["Sc", 0.9418, 0.3451, 0.6201], ["O", 0.1398, 0.6329, 0.3274], ["O", 0.3478, 0.0117, 0.6634], ["Sc", 0.24, 0.0556, 0.4422], ["Sc", 0.4604, 0.7982, 0.6251], ["O", 0.975, 0.8602, 0.2818], ["O", 0.0876, 0.3028, 0.4936], ["O", 0.0198, 0.5558, 0.8312], ["O", 0.1527, 0.3859, 0.6068], ["Sc", 0.4127, 0.0261, 0.3011], ["O", 0.0548, 0.4148, 0.3993], ["Sc", 0.8042, 0.9528, 0.6502], ["O", 0.6348, 0.9959, 0.6238], ["Sc", 0.1303, 0.4812, 0.7971], ["Sc", 0.5409, 0.8272, 0.7703], ["Sc", 0.2618, 0.5958, 0.3894], ["Sc", 0.9073, 0.9751, 0.313], ["O", 0.0346, 0.5074, 0.5405], ["O", 0.1171, 0.7966, 0.7309], ["Sc", 0.7311, 0.157, 0.2824], ["O", 0.7131, 0.8495, 0.3462], ["O", 0.098, 0.0299, 0.5131], ["O", 0.3577, 0.7812, 0.7049], ["Sc", 0.0822, 0.1844, 0.7693], ["O", 0.7724, 0.3516, 0.3083], ["Sc", 0.6892, 0.9953, 0.3983], ["O", 0.7971, 0.2566, 0.5472], ["O", 0.8624, 0.1362, 0.3565], ["Sc", 0.6202, 0.2403, 0.5035], ["O", 0.1192, 0.2082, 0.3139], ["O", 0.4663, 0.2074, 0.4447], ["O", 0.256, 0.6995, 0.5915], ["Sc", 0.0728, 0.8247, 0.3444], ["Sc", 0.8514, 0.9273, 0.8231], ["O", 0.8603, 0.0817, 0.2458], ["Sc", 0.113, 0.1955, 0.5663], ["O", 0.545, 0.0343, 0.7499], ["O", 0.61, 0.7922, 0.6892], ["Sc", 0.4269, 0.372, 0.4708], ["O", 0.7786, 0.3816, 0.4355], ["Sc", 0.5696, 0.1228, 0.6616], ["O", 0.5137, 0.1836, 0.5813], ["O", 0.09, 0.8095, 0.6105], ["O", 0.2292, 0.0919, 0.7581], ["Sc", 0.7593, 0.1781, 0.7787], ["O", 0.7676, 0.8577, 0.5617], ["O", 0.2071, 0.4138, 0.8714], ["Sc", 0.2812, 0.0513, 0.5838], ["Sc", 0.0399, 0.1975, 0.4112], ["O", 0.2814, 0.9359, 0.51], ["O", 0.2602, 0.372, 0.7573], ["Sc", 0.576, 0.6902, 0.5284], ["O", 0.8662, 0.8049, 0.6627], ["O", 0.8329, 0.6185, 0.7574], ["O", 0.6881, 0.5392, 0.6438], ["O", 0.9207, 0.7039, 0.512], ["O", 0.5761, 0.4682, 0.3922], ["O", 0.9262, 0.5312, 0.6453], ["O", 0.9297, 0.0033, 0.7341], ["O", 0.5908, 0.0919, 0.354], ["O", 0.5493, 0.4892, 0.7701], ["O", 0.275, 0.9339, 0.3865], ["O", 0.9191, 0.6443, 0.3848], ["O", 0.7139, 0.9936, 0.8185], ["Sc", 0.0708, 0.9348, 0.6884], ["O", 0.2556, 0.2494, 0.4139], ["Sc", 0.408, 0.294, 0.7385], ["O", 0.3724, 0.5241, 0.3432], ["Sc", 0.4082, 0.8808, 0.4616], ["O", 0.7892, 0.2574, 0.6894], ["Sc", 0.9428, 0.3643, 0.4817], ["Sc", 0.2241, 0.0687, 0.8499], ["O", 0.47, 0.7869, 0.3986], ["O", 0.5563, 0.5478, 0.8904], ["O", 0.6089, 0.0596, 0.4724], ["O", 0.1275, 0.5044, 0.706], ["Sc", 0.1257, 0.7298, 0.5301], ["Sc", 0.5676, 0.6676, 0.381], ["H", 0.8491, 0.0458, 0.2058], ["H", 0.1814, 0.699, 0.2939], ["H", 0.1708, 0.8692, 0.2351], ["H", 0.0727, 0.2351, 0.2845], ["H", 0.4796, 0.3006, 0.8666], ["H", 0.1414, 0.3215, 0.8863], ["H", 0.57, 0.624, 0.9164], ["H", 0.8451, 0.4206, 0.8199]]}, "definitions": "The barrier for holes is the channel's valence edge less the insulator's, and that for electrons is the insulator's conduction edge less the channel's. By our own rule, the glass's valence edge passes over one filled level for every 20 anions, which in oxides usually puts it 0.2 to 0.7 eV under the highest, and with nitrogen can put it further. Its conduction edge passes over up to as many empty levels that are spread over fewer than ten atoms.", "run_times": ["r²SCAN and HSE06 on the channel in our DFT code, 2 runs (3 to 12 atoms): 8 to 30 s each on 16 vCPUs (AMD EPYC, Intel Xeon).", "melt, quench and vibrations of the glass with PET-MAD, 6 runs (105 atoms): 959 to 2,937 s each on 4 vCPUs (AMD EPYC, Intel Xeon).", "r²SCAN relaxation of the glass in our DFT code, 6 runs (105 atoms): 75 to 466 s each on 16 vCPUs (AMD EPYC, Intel Xeon).", "levels of the glass in our DFT code, once with HSE06 and twice with dielectric-dependent PBE0, 6 runs (105 atoms): 253 to 497 s each on 16 vCPUs (AMD EPYC).", "melt and quench of the film with PET-MAD, 16 runs (127 atoms): 1,315 to 2,535 s each on 4 vCPUs (AMD EPYC, Intel Xeon).", "relaxation of the sheet on the film with PET-MAD and D3, 16 runs (163 atoms): 254 to 570 s each on 4 vCPUs (AMD EPYC, Intel Xeon).", "r²SCAN+rVV10 relaxation of the stack in our DFT code, 16 runs (163 atoms): 51 to 267 s each on 16 vCPUs (AMD EPYC, Intel Xeon)."]}